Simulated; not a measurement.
{"formula": "PdRh2Te6", "space_group": "C2/m", "property": "optical response and colour of a metal", "method": {"name": "r²SCAN+rVV10", "program": "dft", "known_error": "In our tests on 21 metals, its reflectance near 633 nm missed the measured one by 4 percentage points in the median, but by 19 to 28 in copper, TiN and AuAl₂, and in an earlier test by 38 in VN."}, "notes": ["The spectrum is that of independent particles, without local fields or spin–orbit coupling. The free electrons' damping isn't calculated, but taken as 0.1 eV. The transitions between bands are smeared by 0.1 eV, and their lifetimes, which would smooth peaks and dips, are left out.", "A reflectance is a flat surface's at normal incidence, and the colour is that of its mirror reflection in daylight. They and ε are means over polarisations. The film is free-standing and has that mean ε, and the sunlight is AM1.5G. The sphere is far smaller than the wavelength, and a value for a range is a mean over photon energy.", "The lowest plasmon is taken as the first energy at which ε₁ rises through zero with an ε₂ under 2, or under 5 if that zero is sharp. The strongest peak of energy loss can lie far higher. Over 8 eV ε₁ often grazes zero, so the plasmon can be many eV wide, and another zero could have counted. Its energy hasn't been tested against measurement."], "structure": {"cell": {"a": 20.103, "b": 4.029, "c": 5.422, "beta": 90.8}, "sites": [["Pd", "2a", 0, 0, 0], ["Rh", "4i", 0.3399, 0, 0.5152], ["Te", "4i", 0.1226, 0, 0.2052], ["Te", "4i", 0.2179, 0, 0.7355], ["Te", "4i", 0.4541, 0, 0.2931]], "relaxed_in": "r²SCAN+rVV10", "starting_structure": "a calculated one, made by putting other elements into a structure from the Materials Project or the Crystallography Open Database and relaxing it with the learned potential PET-OMat"}, "values": {"unscreened_plasma_energy_of_free_electrons_eV": 3.13, "least_unscreened_plasma_energy_over_polarisations_eV": 2.54, "polarisation_of_plasmon_and_onset": "in the direction in which the crystal conducts best", "lowest_plasmon_eV": 18.45, "interband_onset_eV": null, "reflectance_percent": {"450 nm": 56, "550 nm": 57, "633 nm": 53, "650 nm": 53}, "permittivity_at_633_nm": {"ε1": 7.2, "ε2": 24}, "interband_ε2": {"0.5 eV": 38, "0.75 eV": 28, "1 eV": 24, "1.25 eV": 23, "1.5 eV": 27, "2 eV": 25, "3 eV": 15, "5 eV": 6.1}, "colour_CIELAB": {"L*": 80, "a*": -1, "b*": 0, "C*": 1}, "sunlight_absorbed_by_an_opaque_piece_percent": 45, "daylight_through_a_10_nm_film_percent": 18, "width_of_hyperbolic_range_eV": 0.0, "absorption_of_a_small_sphere_in_water_um2_per_um3": {"400 to 700 nm": 13, "700 to 1350 nm": 4.5}, "mean_interband_ε2_from_800_to_2500_nm": 27}, "ground_state": {"method": "r²SCAN+rVV10", "program": "dft", "energy_above_hull_meV_per_atom": 29, "magnetic_order": "none"}, "notes_on_the_results": {"notes": ["The free electrons' plasma energy is 3.13 eV (3.6 at 44° from a, 3.2 along b and 2.5 at 44° from c). The plasmon is given for light polarised in the direction in which the crystal conducts best. That polarisation's ε₁ first rises through zero at 1.29 eV, but with an ε₂ of 25 that is too damped to count as a plasmon. The lowest zero that is sharp, or has little loss, is the plasmon at 18.45 eV.", "For light polarised in the direction in which the crystal conducts best, the ε₂ of the transitions between bands is already over 1 at 0.3 eV, the lowest energy that is looked at, so no onset is given. A clear window, in which it stays under 1 just above the plasmon, is looked for only where the plasmon lies under 5 eV.", "At 633 nm, depending on the polarisation, the reflectance runs from 52 to 55%, a contrast of 3 points.", "The absorption of a small sphere of it in water has no strong, clear peak between 0.5 and 5 eV, but rises to 70 μm² per μm³ by 5 eV. The sphere's plasmon needs ε₁ near −3.5 and a small ε₂.", "From 4.77 eV to 7.07 eV, ε₁ is negative for one polarisation and positive for another, and that is the widest of several such stretches. But to count as hyperbolic it has to be larger in size than ε₂ in both, and no such range is 0.05 eV wide. Within that stretch it comes nearest at 5.98 eV, where ε is −1.6 + 4.8i at 11° from c and 1.6 + 5.0i along b."]}, "run_times": {"this_property": ["r²SCAN+rVV10 single point with independent-particle optics (9 atoms, 336 k-points, 168-point k-mesh for the optics, 152 bands, k·p interpolation between the k-points): 42 s on 16 vCPUs (AMD EPYC)."]}}